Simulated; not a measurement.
{"material": "TaMoN on AlP(001)", "family": "metallic compounds on III–V and II–VI semiconductors", "design": {"semiconductor": "AlP", "face": "(001)", "contact": "TaMoN"}, "name": "TaMoN on AlP(001)", "semiconductor": "AlP", "semiconductor_face": "(001)", "contact": "TaMoN", "contact_structure": "relaxed from COD 1525430", "contact_space_group": "P4/nmm", "spin": "none, so any magnetic order is left out", "terminating_element": null, "segregated_element": null, "method": "Periodic cells of alternating semiconductor and contact, each with two interfaces and its own orientation of the contact, which takes the strain. The learned potential PET-MAD chose each cell's endings and arrangement. Our DFT code then relaxed all but the semiconductor's middle in r²SCAN (PAW, 480 eV). A barrier joins r²SCAN's Fermi level to the bulk's HSE06 band edges through the electrostatic potential in that middle, with spin–orbit coupling in the valence edge. It and the interface energy are means of the cell's two interfaces. The interface energy is against the bulk semiconductor and the strained contact, whose strain energy is the learned potential's, at the chemical potentials given, which are in the middle of any range that is left free, and against the pure element for any added atoms. That with no reservoir has each cell at the potentials that favour it least, of those that the two crystals allow. A relaxation has settled once its forces are under 0.12 eV/Å and the next step promises under 0.03 eV, or once they are under 0.35 eV/Å and two steps have gained under 0.03 eV.", "check_against_measurements": {"summary": "This method failed its comparison with measurements on such contacts. Against 47 published barriers of cleanly laid contacts on III–V crystals, nearly all pure metals and two on an antimony-covered face, it was 0.30 eV off (root mean square), and 0.19 eV too low on average. The difference between two contacts on one crystal was 0.22 eV off, which is worse than the 0.17 eV of predicting none, though the difference between two semiconductors under one metal did beat that. These compounds, the ordered alloys and interface energies are unchecked. So these values are this method's, and aren't known to be a real contact's.", "properties": {}}, "notes": ["with one cell, the barrier is that of the arrangement found, and another search could give a different one", "every interface is clean and at 0 K; the search lets the outer 3 to 4 Å of each crystal mix, which for a reactive metal can take up most or all of the contact, as that may be only 11 Å thick", "the search is short and can miss the lowest arrangement, and the barriers have no image lowering or band bending", "the k-mesh is shifted to leave out the zone's centre, so states at a band's very edge aren't sampled; a negative barrier means that the Fermi level lies in the band, and its size is rough", "VASP supplied the band edges' small steps from the k-mesh to the true extrema, and the spin–orbit shift"], "caution": "Some of these results are doubtful; see the notes after them.", "electron_barrier_eV": 0.66, "hole_barrier_eV": 1.6, "hse06_band_gap_eV": 2.26, "interface_energy_J_per_m2": 0.46, "interface_energy_with_no_reservoir_J_per_m2": 2.76, "values_are": "means over the cells", "cells_without_a_result": 0, "barrier_standard_error_eV": 0.14, "barrier_standard_error_is": "from the 0.14 eV by which such a contact's cells usually scatter", "chemical_potentials_against_the_elements_eV": {"Al": -0.75, "P": -0.75, "Ta": -0.89, "Mo": -0.89, "N": -0.89}, "cells": [{"contact_face": "(001)", "contact_strains_percent": [-0.6, -0.6], "area_angstrom2": 74.9, "formula": "Al45Mo32N49P50Ta46", "electron_barrier_eV": 0.66, "hole_barrier_eV": 1.6, "interface_energy_J_per_m2": 0.46, "rough_electron_barriers_at_the_semiconductors_upper_and_lower_faces_from_the_field_in_its_middle_eV": [0.75, 0.57], "k_mesh": [4, 4, 1], "largest_force_eV_per_angstrom": 0.108, "relaxation_settled": true, "thickest_mixed_layer_angstrom": 0.0, "contact_atoms": 127, "contact_atoms_over_3.6_angstrom_from_the_semiconductors": 96, "structure_from_the_learned_potential": {"lattice_angstrom": [[3.869, 7.738, 0.0], [-7.738, 3.869, 0.0], [-0.433, 2.646, 47.385]], "species": ["Ta", "Ta", "Ta", "Ta", "Ta", "Ta", "Ta", "Ta", "N", "N", "N", "N", "N", "N", "N", "N", "N", "N", "N", "N", "N", "Ta", "N", "N", "N", "Ta", "Ta", "Ta", "Ta", "Ta", "Ta", "P", "P", "P", "P", "P", "Al", "Al", "Al", "Al", "Al", "P", "P", "P", "P", "P", "Al", "Al", "Al", "Al", "Al", "P", "P", "P", "P", "P", "Al", "Al", "Al", "Al", "Al", "P", "P", "P", "P", "P", "Al", "Al", "Al", "Al", "Al", "P", "P", "P", "P", "P", "Al", "Al", "Al", "Al", "Al", "P", "P", "P", "P", "P", "Al", "Al", "Al", "Al", "Al", "P", "P", "P", "P", "P", "Al", "Al", "Al", "Al", "Al", "P", "P", "P", "P", "P", "Al", "Al", "Al", "Al", "Al", "P", "P", "P", "P", "P", "Al", "Al", "Al", "Al", "Al", "P", "P", "P", "P", "P", "N", "Ta", "Ta", "Ta", "Ta", "Ta", "Ta", "N", "N", "Ta", "N", "N", "N", "N", "N", "N", "N", "N", "N", "N", "N", "N", "N", "N", "Ta", "Ta", "Ta", "Ta", "Ta", "Ta", "Ta", "Ta", "Mo", "Mo", "Mo", "Mo", "Mo", "Mo", "Mo", "Mo", "Mo", "Mo", "Mo", "Mo", "Mo", "Mo", "Mo", "Mo", "Ta", "Ta", "Ta", "Ta", "Ta", "Ta", "Ta", "Ta", "N", "N", "N", "N", "N", "N", "N", "N", "N", "N", "N", "N", "N", "N", "N", "N", "Ta", "Ta", "Ta", "Ta", "Ta", "Ta", "Ta", "Ta", "Mo", "Mo", "Mo", "Mo", "Mo", "Mo", "Mo", "Mo", "Mo", "Mo", "Mo", "Mo", "Mo", "Mo", "Mo", "Mo"], "cartesian_positions_angstrom": [[-1.51, 3.232, -17.799], [1.32, 4.262, -17.793], [-2.574, 6.226, -17.766], [-4.409, 2.313, -17.738], [0.406, 7.197, -17.742], [-3.537, 9.133, -17.73], [-5.464, 5.249, -17.721], [-0.576, 0.41, -17.712], [0.394, 2.324, -17.581], [-1.577, 8.147, -17.482], [-6.362, 3.287, -17.479], [-0.634, 5.264, -17.5], [2.296, 6.218, -17.485], [-4.492, 7.186, -17.463], [-3.48, 4.271, -17.45], [-2.495, 1.342, -17.448], [-1.486, 3.266, -15.704], [1.3, 4.355, -15.672], [-4.376, 2.303, -15.481], [3.299, 8.044, -15.49], [-3.548, 9.141, -15.474], [-0.614, 5.142, -15.5], [0.36, 7.178, -15.455], [-5.392, 5.206, -15.447], [-2.577, 6.242, -15.39], [-6.412, 3.404, -15.366], [-1.557, 8.115, -15.353], [-4.616, 7.125, -15.324], [-3.412, 4.267, -15.296], [-2.312, 1.496, -15.046], [2.239, 6.16, -14.97], [-2.134, 3.518, -13.148], [-5.566, 8.06, -13.115], [1.907, 7.729, -12.983], [-5.894, 3.066, -12.856], [-1.868, 8.513, -12.848], [0.038, 3.855, -11.901], [-3.904, 3.725, -11.605], [-3.826, 7.897, -11.575], [3.808, 7.636, -11.572], [0.036, 7.838, -11.554], [-3.866, 5.802, -10.411], [0.051, 1.965, -10.404], [-0.054, 5.761, -10.403], [-3.821, 1.938, -10.097], [-3.919, 9.692, -10.084], [-5.781, 5.824, -8.968], [-1.954, 5.776, -8.965], [-1.833, 1.954, -8.876], [1.83, 5.787, -8.872], [-1.934, 9.681, -8.795], [-1.941, 7.692, -7.536], [1.915, 3.847, -7.535], [1.931, 7.74, -7.531], [-1.913, 3.888, -7.531], [-5.796, 3.921, -7.527], [-0.004, 7.739, -6.155], [-3.858, 3.875, -6.157], [-3.877, 7.733, -6.161], [0.0, 0.001, -6.154], [0.002, 3.869, -6.145], [0.0, 9.673, -4.788], [-3.869, 5.804, -4.788], [-3.869, 9.673, -4.788], [0.0, 1.935, -4.788], [0.0, 5.804, -4.788], [1.935, 5.804, -3.42], [-1.935, 1.935, -3.42], [-1.935, 5.804, -3.42], [-1.935, 9.673, -3.42], [-5.804, 5.804, -3.42], [1.935, 7.738, -2.052], [-1.935, 3.869, -2.052], [-1.935, 7.738, -2.052], [-5.804, 3.869, -2.052], [1.935, 3.869, -2.052], [-3.869, 7.738, -0.684], [0.0, 0.0, -0.684], [0.0, 3.869, -0.684], [0.0, 7.738, -0.684], [-3.869, 3.869, -0.684], [-3.869, 9.673, 0.684], [0.0, 1.935, 0.684], [0.0, 5.804, 0.684], [-3.869, 1.935, 0.684], [-3.869, 5.804, 0.684], [-1.935, 5.804, 2.052], [-1.935, 9.673, 2.052], [-5.804, 5.804, 2.052], [1.935, 5.804, 2.052], [-1.935, 1.935, 2.052], [-1.935, 7.738, 3.42], [-5.804, 3.869, 3.42], [1.935, 3.869, 3.42], [1.935, 7.738, 3.42], [-1.935, 3.869, 3.42], [0.0, 3.869, 4.788], [0.0, 7.738, 4.788], [-3.869, 3.869, 4.788], [-3.869, 7.738, 4.788], [0.0, 0.0, 4.788], [0.034, 5.804, 6.141], [-3.861, 1.928, 6.186], [-3.914, 5.819, 6.158], [-3.873, 9.665, 6.164], [0.01, 1.931, 6.159], [-1.931, 5.871, 7.429], [-1.899, 1.909, 7.541], [-1.949, 9.677, 7.542], [1.943, 5.754, 7.554], [-5.835, 5.811, 7.575], [-1.934, 3.958, 8.758], [-1.949, 7.729, 8.886], [1.998, 7.674, 8.923], [-5.813, 3.87, 8.944], [1.877, 3.843, 9.03], [-3.799, 3.889, 10.183], [0.022, 7.795, 10.226], [-0.153, 4.06, 10.297], [-3.869, 7.543, 10.333], [-3.832, 11.32, 10.357], [-3.354, 2.014, 11.549], [-3.248, 9.392, 11.611], [-1.081, 2.324, 11.725], [-3.818, 5.626, 11.73], [-0.164, 6.026, 11.736], [-0.317, 0.795, 11.835], [-1.998, 5.928, 13.63], [-0.059, 0.132, 13.683], [-3.004, 8.849, 13.939], [0.89, 6.733, 14.037], [-4.88, 5.136, 14.036], [-3.931, 2.053, 14.054], [-5.838, 3.114, 14.109], [-1.054, 7.866, 14.15], [-0.958, 3.076, 14.175], [0.901, 2.008, 14.206], [-2.931, 4.013, 14.213], [2.821, 6.047, 14.236], [-1.988, 1.024, 14.242], [-3.839, 6.943, 14.252], [-0.145, 4.932, 14.308], [-2.962, 8.893, 16.171], [-4.86, 4.999, 16.179], [0.855, 6.884, 16.184], [-1.99, 5.946, 16.208], [-3.923, 2.071, 16.177], [-0.04, 0.138, 16.202], [1.883, 4.015, 16.263], [-1.033, 2.993, 16.271], [2.818, 5.934, 16.415], [0.946, 2.097, 16.423], [-3.932, 6.961, 16.433], [-5.867, 3.075, 16.441], [-1.064, 7.865, 16.455], [-1.979, 1.045, 16.461], [-0.046, 4.937, 16.484], [-2.938, 4.037, 16.47], [-0.056, 0.133, 18.37], [-2.968, 8.853, 18.355], [-3.933, 2.071, 18.332], [0.902, 6.901, 18.361], [1.882, 4.007, 18.422], [-4.893, 4.986, 18.353], [-2.0, 5.948, 18.383], [-1.025, 3.029, 18.379], [-5.862, 3.039, 19.879], [-1.03, 7.882, 19.881], [-1.998, 1.099, 19.881], [2.846, 5.943, 19.892], [-3.927, 6.911, 19.893], [-2.968, 4.004, 19.884], [-0.061, 4.975, 19.897], [0.912, 2.066, 19.894], [-0.055, 0.141, 21.733], [-2.955, 8.849, 21.734], [-3.924, 2.076, 21.728], [0.911, 6.914, 21.731], [1.88, 4.011, 21.74], [-4.89, 4.976, 21.733], [-1.99, 5.945, 21.732], [-1.024, 3.041, 21.735], [-5.858, 3.044, 22.073], [-1.023, 7.881, 22.072], [-1.99, 1.108, 22.073], [2.847, 5.946, 22.08], [-3.923, 6.913, 22.08], [-2.956, 4.009, 22.074], [-0.055, 4.976, 22.08], [0.913, 2.075, 22.079], [-0.055, 0.142, 24.022], [-2.957, 8.85, 24.024], [-3.926, 2.077, 24.02], [0.91, 6.914, 24.013], [1.88, 4.012, 24.021], [-4.891, 4.978, 24.024], [-1.989, 5.946, 24.014], [-1.023, 3.044, 24.016], [-5.86, 3.045, 24.361], [-1.025, 7.882, 24.356], [-1.992, 1.109, 24.355], [2.847, 5.948, 24.359], [-3.922, 6.913, 24.359], [-2.959, 4.012, 24.357], [-0.056, 4.981, 24.351], [0.914, 2.074, 24.356], [-0.058, 0.144, 26.216], [-2.966, 8.85, 26.218], [-3.934, 2.078, 26.213], [0.909, 6.917, 26.2], [1.882, 4.002, 26.209], [-4.899, 4.977, 26.219], [-2.003, 5.945, 26.202], [-1.026, 3.034, 26.201], [-5.867, 3.05, 27.752], [-1.031, 7.883, 27.728], [-1.994, 1.117, 27.719], [2.832, 5.95, 27.735], [-3.933, 6.906, 27.742], [-2.957, 3.999, 27.723], [-0.057, 4.964, 27.652], [0.907, 2.072, 27.75]]}, "structure_relaxed_in_r2scan": {"lattice_angstrom": [[3.869, 7.738, 0.0], [-7.738, 3.869, 0.0], [-0.389, 2.759, 47.298]], "species": ["Ta", "Ta", "Ta", "Ta", "Ta", "Ta", "Ta", "Ta", "N", "N", "N", "N", "N", "N", "N", "N", "N", "N", "N", "N", "N", "Ta", "N", "N", "N", "Ta", "Ta", "Ta", "Ta", "Ta", "Ta", "P", "P", "P", "P", "P", "Al", "Al", "Al", "Al", "Al", "P", "P", "P", "P", "P", "Al", "Al", "Al", "Al", "Al", "P", "P", "P", "P", "P", "Al", "Al", "Al", "Al", "Al", "P", "P", "P", "P", "P", "Al", "Al", "Al", "Al", "Al", "P", "P", "P", "P", "P", "Al", "Al", "Al", "Al", "Al", "P", "P", "P", "P", "P", "Al", "Al", "Al", "Al", "Al", "P", "P", "P", "P", "P", "Al", "Al", "Al", "Al", "Al", "P", "P", "P", "P", "P", "Al", "Al", "Al", "Al", "Al", "P", "P", "P", "P", "P", "Al", "Al", "Al", "Al", "Al", "P", "P", "P", "P", "P", "N", "Ta", "Ta", "Ta", "Ta", "Ta", "Ta", "N", "N", "Ta", "N", "N", "N", "N", "N", "N", "N", "N", "N", "N", "N", "N", "N", "N", "Ta", "Ta", "Ta", "Ta", "Ta", "Ta", "Ta", "Ta", "Mo", "Mo", "Mo", "Mo", "Mo", "Mo", "Mo", "Mo", "Mo", "Mo", "Mo", "Mo", "Mo", "Mo", "Mo", "Mo", "Ta", "Ta", "Ta", "Ta", "Ta", "Ta", "Ta", "Ta", "N", "N", "N", "N", "N", "N", "N", "N", "N", "N", "N", "N", "N", "N", "N", "N", "Ta", "Ta", "Ta", "Ta", "Ta", "Ta", "Ta", "Ta", "Mo", "Mo", "Mo", "Mo", "Mo", "Mo", "Mo", "Mo", "Mo", "Mo", "Mo", "Mo", "Mo", "Mo", "Mo", "Mo"], "cartesian_positions_angstrom": [[-1.6, 3.093, -17.769], [1.298, 4.11, -17.707], [-2.66, 6.106, -17.681], [-4.437, 2.198, -17.662], [0.366, 7.097, -17.701], [-3.652, 8.97, -17.668], [-5.526, 5.18, -17.675], [-0.708, 0.32, -17.698], [0.302, 2.206, -17.549], [-1.646, 8.025, -17.451], [-6.469, 3.181, -17.447], [-0.682, 5.134, -17.449], [2.223, 6.098, -17.422], [-4.536, 7.05, -17.434], [-3.564, 4.156, -17.395], [-2.58, 1.239, -17.414], [-1.584, 3.134, -15.686], [1.232, 4.215, -15.573], [-4.402, 2.175, -15.448], [3.187, 7.954, -15.48], [-3.648, 9.018, -15.44], [-0.708, 4.973, -15.388], [0.309, 7.091, -15.444], [-5.45, 5.084, -15.438], [-2.633, 6.138, -15.355], [-6.57, 3.329, -15.364], [-1.562, 7.96, -15.345], [-4.765, 7.046, -15.211], [-3.474, 4.16, -15.208], [-2.37, 1.385, -14.97], [2.146, 6.045, -14.889], [-2.085, 3.545, -13.134], [-5.594, 7.944, -13.039], [1.908, 7.676, -12.93], [-5.877, 3.029, -12.864], [-1.867, 8.51, -12.823], [0.043, 3.887, -11.904], [-3.877, 3.779, -11.629], [-3.822, 7.864, -11.571], [3.828, 7.634, -11.573], [0.032, 7.831, -11.541], [-3.861, 5.802, -10.367], [0.047, 1.972, -10.408], [-0.059, 5.763, -10.376], [-3.826, 1.964, -10.125], [-3.908, 9.682, -10.092], [-5.795, 5.826, -8.968], [-1.95, 5.769, -8.944], [-1.838, 1.949, -8.9], [1.837, 5.79, -8.882], [-1.928, 9.688, -8.807], [-1.937, 7.699, -7.535], [1.915, 3.851, -7.534], [1.928, 7.743, -7.536], [-1.912, 3.873, -7.527], [-5.798, 3.923, -7.524], [-0.002, 7.741, -6.158], [-3.86, 3.874, -6.161], [-3.876, 7.734, -6.165], [-0.003, -0.001, -6.161], [0.002, 3.868, -6.147], [0.0, 9.673, -4.788], [-3.869, 5.804, -4.788], [-3.869, 9.673, -4.788], [0.0, 1.935, -4.788], [0.0, 5.804, -4.788], [1.935, 5.804, -3.42], [-1.935, 1.935, -3.42], [-1.935, 5.804, -3.42], [-1.935, 9.673, -3.42], [-5.804, 5.804, -3.42], [1.935, 7.738, -2.052], [-1.935, 3.869, -2.052], [-1.935, 7.738, -2.052], [-5.804, 3.869, -2.052], [1.935, 3.869, -2.052], [-3.869, 7.738, -0.684], [0.0, 0.0, -0.684], [0.0, 3.869, -0.684], [0.0, 7.738, -0.684], [-3.869, 3.869, -0.684], [-3.869, 9.673, 0.684], [0.0, 1.935, 0.684], [0.0, 5.804, 0.684], [-3.869, 1.935, 0.684], [-3.869, 5.804, 0.684], [-1.935, 5.804, 2.052], [-1.935, 9.673, 2.052], [-5.804, 5.804, 2.052], [1.935, 5.804, 2.052], [-1.935, 1.935, 2.052], [-1.935, 7.738, 3.42], [-5.804, 3.869, 3.42], [1.935, 3.869, 3.42], [1.935, 7.738, 3.42], [-1.935, 3.869, 3.42], [0.0, 3.869, 4.788], [0.0, 7.738, 4.788], [-3.869, 3.869, 4.788], [-3.869, 7.738, 4.788], [0.0, 0.0, 4.788], [0.032, 5.8, 6.136], [-3.858, 1.93, 6.18], [-3.907, 5.819, 6.154], [-3.879, 9.665, 6.162], [0.018, 1.934, 6.157], [-1.928, 5.858, 7.438], [-1.896, 1.912, 7.538], [-1.947, 9.677, 7.532], [1.935, 5.753, 7.557], [-5.824, 5.818, 7.577], [-1.928, 3.946, 8.777], [-1.945, 7.73, 8.873], [1.994, 7.681, 8.907], [-5.814, 3.871, 8.926], [1.894, 3.848, 9.034], [-3.814, 3.9, 10.188], [0.02, 7.8, 10.224], [-0.136, 4.078, 10.307], [-3.842, 7.589, 10.355], [-3.832, 11.314, 10.339], [-3.344, 2.019, 11.543], [-3.141, 9.428, 11.588], [-1.106, 2.321, 11.724], [-3.843, 5.651, 11.704], [-0.116, 6.027, 11.718], [-0.38, 0.777, 11.782], [-2.006, 5.914, 13.577], [-0.069, 0.15, 13.619], [-3.108, 8.848, 13.953], [0.887, 6.702, 14.009], [-4.898, 5.16, 13.986], [-3.985, 2.06, 14.113], [-5.878, 3.098, 14.137], [-1.083, 7.852, 14.148], [-0.945, 3.09, 14.147], [0.863, 2.007, 14.209], [-2.964, 4.037, 14.213], [2.804, 6.024, 14.21], [-2.005, 1.034, 14.232], [-3.854, 6.925, 14.23], [-0.162, 4.964, 14.298], [-2.975, 8.863, 16.167], [-4.916, 4.979, 16.182], [0.865, 6.915, 16.189], [-2.017, 5.95, 16.151], [-3.957, 2.077, 16.184], [-0.077, 0.136, 16.137], [1.848, 4.013, 16.266], [-1.071, 3.038, 16.256], [2.809, 5.956, 16.416], [0.893, 2.068, 16.411], [-3.942, 6.921, 16.421], [-5.96, 3.098, 16.414], [-1.103, 7.8, 16.423], [-1.943, 1.034, 16.428], [-0.09, 4.985, 16.466], [-2.957, 4.112, 16.438], [-0.08, 0.137, 18.343], [-2.977, 8.855, 18.328], [-3.951, 2.077, 18.288], [0.88, 6.919, 18.342], [1.854, 4.01, 18.386], [-4.919, 4.97, 18.335], [-2.021, 5.95, 18.356], [-1.068, 3.032, 18.354], [-5.887, 3.042, 19.853], [-1.05, 7.884, 19.857], [-2.019, 1.106, 19.861], [2.822, 5.948, 19.862], [-3.949, 6.913, 19.865], [-2.99, 4.01, 19.859], [-0.087, 4.98, 19.866], [0.885, 2.069, 19.868], [-0.08, 0.132, 21.709], [-2.989, 8.853, 21.71], [-3.955, 2.083, 21.717], [0.888, 6.902, 21.712], [1.85, 4.017, 21.725], [-4.916, 4.968, 21.715], [-2.016, 5.935, 21.707], [-1.05, 3.05, 21.711], [-5.892, 3.044, 22.05], [-1.053, 7.873, 22.045], [-2.012, 1.104, 22.048], [2.823, 5.951, 22.053], [-3.945, 6.908, 22.05], [-2.981, 4.014, 22.052], [-0.09, 4.98, 22.053], [0.881, 2.067, 22.052], [-0.084, 0.132, 23.986], [-2.991, 8.849, 23.985], [-3.949, 2.081, 23.987], [0.891, 6.908, 23.982], [1.857, 4.015, 23.989], [-4.912, 4.972, 23.991], [-2.021, 5.936, 23.978], [-1.057, 3.044, 23.979], [-5.894, 3.035, 24.324], [-1.059, 7.875, 24.313], [-2.009, 1.111, 24.317], [2.828, 5.944, 24.33], [-3.943, 6.915, 24.319], [-2.975, 4.009, 24.33], [-0.09, 4.97, 24.317], [0.874, 2.074, 24.317], [-0.08, 0.137, 26.18], [-2.986, 8.847, 26.181], [-3.958, 2.073, 26.176], [0.887, 6.917, 26.165], [1.861, 3.999, 26.172], [-4.923, 4.976, 26.18], [-2.026, 5.948, 26.169], [-1.051, 3.033, 26.169], [-5.896, 3.045, 27.728], [-1.059, 7.894, 27.71], [-2.015, 1.106, 27.688], [2.828, 5.942, 27.683], [-3.956, 6.916, 27.719], [-2.995, 3.999, 27.666], [-0.076, 4.968, 27.618], [0.892, 2.061, 27.731]]}}], "notes_on_the_results": {"notes": ["in cell 1 the two interfaces together are rich in the semiconductor's anions, as the search could choose among a face's endings and add atoms; a real contact with fewer to draw on could have another barrier", "the search could add or remove atoms at the chemical potentials given, as if from a reservoir, and the interface energy includes what that gained; had the two crystals been their only source, with pure elements left over, the same cells would give 2.76 J/m², or less if those elements reacted in turn"]}, "run_times": ["structure search with the learned potential PET-MAD, 2 runs (177 to 222 atoms): 1,146 to 1,531 s each on 16 vCPUs (AMD EPYC).", "r²SCAN relaxation in our DFT code (222 atoms): 784 s on 16 vCPUs (AMD EPYC).", "r²SCAN single point in our DFT code (222 atoms): 905 s on 60 vCPUs (Intel Xeon)."]}